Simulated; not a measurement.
{"title": "PF₅ breaking the Si–O back bond of (*O)₂SiF₂, on amorphous SiO₂ with 4.1 OH per nm² (after 1 HF), at site 1", "sort": "cleavage of a back bond", "process": "chemical etching, by neutral molecules or atoms in a vacuum, with no ions, light or solvent", "equation": "(*O)₂SiF₂ + PF₅(g) → (*O)SiF₃ + *OPF₄", "notation": "A star marks an atom that is bound to the rest of the solid, a dot a dangling bond, and (g) one molecule or atom in the gas.", "surface": "amorphous SiO₂ with 4.1 OH per nm². On the reacting Si atom, F took the place of OH. The surface had already been through (*O)₃SiF + HF(g) → (*O)₂SiF₂ + *OH. Each earlier step gave the lowest such product that a search found, whatever its barrier. The values are those of this slab's site 1 alone, and a glass's other sites can differ widely, even with the same formula.", "molecules": ["PF₅, phosphorus pentafluoride"], "series": [{"series": "A molecule breaks one of a surface atom's bonds (the proton's relay: none; the surface: amorphous SiO₂ with 4.1 OH per nm²; the site: 1; the bond: to *O (a back bond); the atom's end groups: F₂; the atom's bonds to the solid: 2; the earlier steps: 1 × HF)", "what_changes": "the etchant", "here": "PF₅"}, {"series": "A molecule breaks one of a surface atom's bonds (the etchant: PF₅; the proton's relay: none; the atom's end groups: F₂; the atom's bonds to the solid: 2; the earlier steps: 1 × HF; the kind of bond: one to the solid)", "what_changes": "the surface and its site", "here": "amorphous SiO₂ with 4.1 OH per nm²; site 1; (*O)₂SiF₂; bond to *O (a back bond)"}, {"series": "A molecule breaks one of a surface atom's bonds (the etchant: PF₅; the proton's relay: none; the surface: amorphous SiO₂ with 4.1 OH per nm²; the site: 1; the atom's end groups at first: F; the kind of bond: one to the solid; the earlier steps' gas: HF)", "what_changes": "the number of earlier steps on that atom", "here": "1, (*O)₂SiF₂, bond to *O (a back bond)"}], "method": {"slab": "The slab was cut from a glass that the learned potential PET-MAD-S 1.6 quenched from the melt, and that r²SCAN+rVV10 relaxed to zero stress. Its lower part is held, and the cut bonds there are capped with H or OH. That potential chose which silanols to condense, and annealed the top, and r²SCAN+rVV10 then chose among several forms. For this record DFT relaxed all but the 34 held atoms of the slab's 102 (Si₂₉H₁₂O₅₉F₂), in a periodic cell of 12.05 by 12.04 Å at 91° (1.45 nm²) that is 27.5 Å high. The cell's sides and the held atoms' places were set beforehand, with our DFT code, another plane-wave PAW code.", "dft": "Plane-wave PAW DFT in VASP 6.6.1, with a cutoff of 500 eV, the Γ point alone, Gaussian smearing of 0.01 eV and a dipole correction. Each gas is one molecule in a box, at the same cutoff. The PAW datasets are VASP's F_GW_new, H_GW, O_GW_new, P_h and Si, whose projectors are applied in real space on slabs. Structures were converged on r²SCAN+rVV10's own forces, to 0.03 eV/Å unless a doubt says otherwise, by our optimiser, in which a learned potential only chooses the next point. Each energy is then a single point from a fresh start, with its total moment held at a whole number. Where a closed shell on a slab had orbitals that polarise easily, or a narrow gap, a start with opposed moments was tried too, and a triplet if that won, if the gap was narrow or, in r²SCAN+rVV10, if one atom had filled and empty levels close together. A molecule with a small gap was tried at other total moments. Other methods began from r²SCAN+rVV10's moments, and on a slab kept an open shell's total. The lowest state is given, and that search can miss a lower one. The values in HSE06-D3(BJ), rev-vdW-DF2 and RPBE are such single points on r²SCAN+rVV10's structures, and not those methods' own minima or saddles. RPBE has no dispersion term, so can put a state that dispersion binds, as it does a large adsorbed molecule, far too high. Short launches in RPBE start each run, seed its spins, and print the charges of r²SCAN+rVV10's orbitals, which they then hold still. Their energies and forces, of which VASP can warn, aren't used. HSE06's exact exchange is on VASP's coarser grid (PRECFOCK = Fast), which by an estimate puts about 1% of such cases off by 0.02 to 0.05 eV, or over 10% of a small value.", "search": "Paths were searched with the potential PET-MAD (PET-MAD-S 1.6, learned from r²SCAN without spin), with D3(BJ) added. From 2 choices of reacting atoms it relaxed 172 poses with the bonds half made, tried to climb from 22 of them to saddles, and drove the bonds from 16 other starts, and found 32 paths, repeats included. 6 of the lowest paths were then tried in DFT. The record gives one that runs downhill from the gas if there is one, and otherwise the lowest, preferring those without side reactions. Each saddle has a negative curvature in DFT, and was followed down on both sides. A lower path, or another reaction altogether, may exist. Any barrier between the gas and the path's start wasn't searched for in DFT. Beside those counts, a second search from 34 new starts, with another learned potential, offered DFT two further paths. The path that is given came from it. The lowest product was also sought by a second search, from new starts.", "clusters": "A value “on a cluster” is the slab's in HSE06-D3(BJ), plus the named method's less HSE06-D3(BJ)'s on H4F7O2PSi2, which is cut from each structure around the reacting atoms, with H on its 4 cut bonds. A gas is its own cluster. Those runs are PySCF's, all-electron and scalar-relativistic (X2C), with density fitting and no counterpoise correction. The functionals are in x2c-TZVPPall with added diffuse functions, and the VV10 and rVV10 terms are evaluated on densities that were converged without them. Whatever the cluster leaves out, such as most of a molecule's binding by dispersion, stays the hybrid's. As a test of the cut, the change from r²SCAN+rVV10 to HSE06-D3(BJ) in the barrier differs by 0.00 eV between cluster and slab, or 0% of that value. In six steps of deposition, ωB97M-V's values on a cluster lay a mean 0.07 eV (6%) from its values on the whole slab in our DFT code, mostly binding more, and 0.19 eV (25%) for one adsorption.", "zero_point_terms": "They are harmonic, from the vibrations of 12 atoms at and around the reacting bonds, with all the others held. DFT's are from central differences of 0.03 Å, which soften the turning of an X–H, so that a free H₂'s or HF's reads up to about 200i cm⁻¹. "}, "known_errors": ["Where 17 saddles from the same search were set against experiments, mostly for small molecules on silicon and metals, r²SCAN+rVV10's energy from the gas was off by 0.38 eV on average (70% of their mean size), and too low in 16. Against seven measured activation energies of eliminations from silanes, halodisilanes and germanes in the gas, r²SCAN+rVV10 with zero-point terms was off by 0.18 eV on average (8%), and missed our mark on the changes between like reactions (0.28 eV off, or about 100% of their mean size). On those molecules ωB97M-V (7%) and CCSD(T) (5%) met our marks. The highest step of one atom's removal didn't predict the measured activation energies of eight whole etches of Si and SiO₂, and missed our mark. Three of those, all by halogens or their atoms, had a stage for which no path to a stable product was found, and the other five were off by 0.8 eV on average (about 80%). These checks, and any counts of repeated searches, are from calculations in our DFT code, another code. The quickest 26 of 28 steps that were searched afresh in both codes had the same sort of outcome, though in one a search found only a part of the path. Their r²SCAN+rVV10 barriers and other energies differed by a mean 0.018 eV (under 2%), and by at most 0.05 eV but for two reaction energies (0.13 and 0.28 eV), whose searches probably found different products. The other 2 weren't compared.", "In a random 44 steps with a whole barrier, a harder search from another seed moved that by a mean 0.04 eV (3%), and lowered no highest saddle by over 0.05 eV, but in two it found only a barrier 0.3 or 0.5 eV (5 or 48%) higher. Of eight with a partial or stray path, it lowered one by 1.05 eV (75% of those barriers' mean). Of 11 with no barrier, it gave a saddle in one. ", "Energies are electronic ones, extrapolated to no smearing, with no zero-point, thermal or entropy terms and no spin–orbit coupling. They hold for this slab and coverage, and the slab's size wasn't varied for this case.", "A surface that earlier steps prepared may not be in its lowest form. "], "doubts": ["This is one patch of 1.5 nm² of one glass, whose sites differ from each other and from other patches'. It has strained small rings, and hollows about 5 Å deep."], "reacting_bonds": {"mechanism_searched": "The reacting Si atom gains F, and the O atom from which it parts gains PF₄.", "site_and_mechanism": "directly", "bonds_to_form": ["Si74–F104", "O78–P103"], "bonds_to_break": ["F104–P103", "Si74–O78"]}, "outcome": "One saddle was found on the path.", "values": [{"quantity": "barrier", "definition": "The energy of the saddle less that of the adsorbed complex. The path itself starts 0.14 eV above the latter, and no barrier between those two was calculated.", "eV": {"r²SCAN+rVV10": 1.26, "HSE06-D3(BJ)": 1.44, "rev-vdW-DF2": 1.24, "RPBE": 1.56, "ωB97M-V on a cluster": 1.31}, "agreement": "The slab's 3 methods with dispersion span 0.20 eV, or 16% of r²SCAN+rVV10's value.", "zero_point_term_to_add_eV": {"r²SCAN+rVV10": 0.0}}, {"quantity": "saddle's energy from the gas", "definition": "The energy of the saddle less that of the reactants apart. It's negative where the saddle lies below the gas's level.", "eV": {"r²SCAN+rVV10": 0.7, "HSE06-D3(BJ)": 0.91, "rev-vdW-DF2": 0.8, "RPBE": 1.87, "ωB97M-V on a cluster": 0.79}, "agreement": "The slab's 3 methods with dispersion agree on the sign, and span 0.21 eV, or 30% of r²SCAN+rVV10's value. RPBE, without dispersion, has the same sign as r²SCAN+rVV10.", "zero_point_term_to_add_eV": {"r²SCAN+rVV10": 0.03}}, {"quantity": "reverse barrier", "definition": "The energy of the saddle less that of the path's end.", "eV": {"r²SCAN+rVV10": 1.33, "HSE06-D3(BJ)": 1.48, "rev-vdW-DF2": 1.31, "RPBE": 1.8, "ωB97M-V on a cluster": 1.38}, "agreement": "The slab's 3 methods with dispersion span 0.17 eV, or 13% of r²SCAN+rVV10's value.", "zero_point_term_to_add_eV": {"r²SCAN+rVV10": 0.01}}, {"quantity": "largest rise", "definition": "Each method's own largest rise from one state to a later one, between the reactants and the products, among the states that it calculated. In r²SCAN+rVV10 it's from the adsorbed complex to the saddle.", "eV": {"r²SCAN+rVV10": 1.26, "HSE06-D3(BJ)": 1.44, "rev-vdW-DF2": 1.24, "RPBE": 1.87, "ωB97M-V on a cluster": 1.31}, "agreement": "The slab's 3 methods with dispersion span 0.20 eV, or 16% of r²SCAN+rVV10's value.", "zero_point_term_to_add_eV": {"r²SCAN+rVV10": 0.0}}, {"quantity": "adsorption energy", "definition": "The energy of the adsorbed complex less that of the reactants apart. It's negative where the gas binds, before it reacts. Only places near the reacting sites were searched.", "eV": {"r²SCAN+rVV10": -0.56, "HSE06-D3(BJ)": -0.53, "rev-vdW-DF2": -0.44, "RPBE": 0.31, "ωB97M-V on a cluster": -0.52}, "agreement": "The slab's 3 methods with dispersion agree on the sign, and span 0.12 eV, or 21% of r²SCAN+rVV10's value. RPBE, without dispersion, has the opposite sign to r²SCAN+rVV10.", "zero_point_term_to_add_eV": {"r²SCAN+rVV10": 0.02}}, {"quantity": "reaction energy", "definition": "The energy of the path's end less that of the reactants apart. It's negative where the step releases energy. The product is the minimum in which this path ends, and may not be the lowest.", "eV": {"r²SCAN+rVV10": -0.63, "HSE06-D3(BJ)": -0.56, "rev-vdW-DF2": -0.52, "RPBE": 0.07, "ωB97M-V on a cluster": -0.58}, "agreement": "The slab's 3 methods with dispersion agree on the sign, and span 0.11 eV, or 17% of r²SCAN+rVV10's value. RPBE, without dispersion, has the opposite sign to r²SCAN+rVV10.", "zero_point_term_to_add_eV": {"r²SCAN+rVV10": 0.01}}], "rate_constants": {"about": "log₁₀ of rates in s⁻¹ over one saddle at one site, by harmonic transition-state theory. Each takes its method's energies, and r²SCAN+rVV10's quantum vibrations of the atoms that the zero-point terms cover, with those under 50 cm⁻¹ raised to that. The spread is that of the methods with dispersion. It isn't the whole error, since tunnelling, other paths, anharmonic motion and the other atoms' entropy are left out. None is given where a barrier is too low for the theory, or from a molecule that the method binds by under 3kT. They haven't been checked against measurements, and aren't rates of growth or etching.", "tables": [{"of": "From the gas over the saddle. It's for a free site and an ideal gas at 1 Torr, and holds while adsorbed molecules mostly desorb again. None is given where they would mostly fill the site.", "rates": [{"celsius": 25, "log10_per_second": {"r²SCAN+rVV10": -12.9, "HSE06-D3(BJ)": -16.5, "rev-vdW-DF2": -14.5, "RPBE": -32.6, "ωB97M-V on a cluster": -14.4}, "spread_in_decades": 3.6}, {"celsius": 250, "log10_per_second": {"r²SCAN+rVV10": -7.5, "HSE06-D3(BJ)": -9.5, "rev-vdW-DF2": -8.4, "RPBE": -18.7, "ωB97M-V on a cluster": -8.3}, "spread_in_decades": 2.0}, {"celsius": 600, "log10_per_second": {"r²SCAN+rVV10": -4.4, "HSE06-D3(BJ)": -5.6, "rev-vdW-DF2": -4.9, "RPBE": -11.1, "ωB97M-V on a cluster": -4.9}, "spread_in_decades": 1.2}]}, {"of": "From the adsorbed complex over the saddle. The molecule can desorb instead, so this doesn't rank gases by how readily they react.", "rates": [{"celsius": 25, "log10_per_second": {"r²SCAN+rVV10": -10.3, "HSE06-D3(BJ)": -13.3, "rev-vdW-DF2": -9.9, "RPBE": null, "ωB97M-V on a cluster": -11.2}, "spread_in_decades": 3.4}, {"celsius": 250, "log10_per_second": {"r²SCAN+rVV10": -1.3, "HSE06-D3(BJ)": -3.0, "rev-vdW-DF2": -1.1, "RPBE": null, "ωB97M-V on a cluster": -1.8}, "spread_in_decades": 1.9}, {"celsius": 600, "log10_per_second": {"r²SCAN+rVV10": 3.5, "HSE06-D3(BJ)": 2.5, "rev-vdW-DF2": 3.6, "RPBE": null, "ωB97M-V on a cluster": 3.2}, "spread_in_decades": 1.1}]}, {"of": "Backwards from the path's end over the saddle.", "rates": [{"celsius": 25, "log10_per_second": {"r²SCAN+rVV10": -11.8, "HSE06-D3(BJ)": -14.2, "rev-vdW-DF2": -11.4, "RPBE": -19.7, "ωB97M-V on a cluster": -12.5}, "spread_in_decades": 2.8}, {"celsius": 250, "log10_per_second": {"r²SCAN+rVV10": -2.2, "HSE06-D3(BJ)": -3.5, "rev-vdW-DF2": -2.0, "RPBE": -6.7, "ωB97M-V on a cluster": -2.6}, "spread_in_decades": 1.5}, {"celsius": 600, "log10_per_second": {"r²SCAN+rVV10": 2.9, "HSE06-D3(BJ)": 2.1, "rev-vdW-DF2": 3.1, "RPBE": 0.2, "ωB97M-V on a cluster": 2.7}, "spread_in_decades": 1.0}]}]}, "notes": ["A separate search over sites and conformers found no product of this equation alone that lies more than 0.05 eV below this path's."], "states": {"about": "All of these are r²SCAN+rVV10's, unless a key names another method. An atom's number is its place in the cell, and a bonded neighbour is any atom within about 1.3 times the sum of the covalent radii, which at a saddle can be a mere contact. Energies count from the surface before the step, with any arriving gas far away. An imaginary wavenumber is from DFT's curvature along a direction that the optimiser's model gave, so its size is roughly a lower limit. A slab's gap and edges are those of the whole thin slab at its k-points, surface states and underside included, so they aren't the material's own. Where a molecule has no bound empty level, its LUMO is a state of its box. The dipole is the whole cell's, and is positive where its positive end is on top. Bader's charges are from VASP's smooth valence density, in basins that critic2 found, and in tests lay up to 0.23 e from those of our DFT code (about 6% of Si's, and 10% of H's). ", "in_order": [{"state": "the surface before the step", "is": "a minimum", "lengths_Å": {"Si74–O78": 1.59}, "bonded_neighbours_Å": {"Si74": "F100 1.57, F101 1.58, O78 1.59, O77 1.61", "O78": "Si74 1.59, Si71 1.62"}, "bader_charges_e": {"Si74": 3.27, "O78": -1.63}, "gap_eV": {"r²SCAN+rVV10": 6.33, "HSE06-D3(BJ)": 7.41}, "band_edges_from_the_vacuum_eV": {"r²SCAN+rVV10": {"highest_filled": -8.03, "lowest_empty": -1.7}, "HSE06-D3(BJ)": {"highest_filled": -8.98, "lowest_empty": -1.57}}, "dipole_e_Å": -0.29, "angles_deg": {"Si74–O78–Si71": 152}}, {"state": "the arriving gas", "is": "a molecule of PF₅", "lengths_Å": {"F104–P103": 1.54}, "bonded_neighbours_Å": {"P103": "F104 1.54, F107 1.54, F106 1.54, F108 1.58, F105 1.58", "F104": "P103 1.54"}, "bader_charges_e": {"P103": 3.9, "F104": -0.78}, "homo_lumo_gap_eV": {"r²SCAN+rVV10": 9.72, "HSE06-D3(BJ)": 10.9}}, {"state": "the adsorbed complex", "is": "a minimum off the path, the lowest that was found with the gas whole, which may lie at another site", "energy_eV": -0.56, "lengths_Å": {"F104–P103": 1.54, "F108–H95": 1.89, "P103–O63": 3.14}, "bonded_neighbours_Å": {"O63": "H102 0.98, Si48 1.61", "H95": "O94 0.97", "P103": "F106 1.53, F104 1.54, F107 1.55, F105 1.57, F108 1.62", "F104": "P103 1.54", "F108": "P103 1.62"}, "bader_charges_e": {"O63": -1.48, "H95": 0.69, "P103": 3.89, "F104": -0.77, "F108": -0.8, "sum over the atoms from the gas": -0.02}, "gap_eV": {"r²SCAN+rVV10": 6.33, "HSE06-D3(BJ)": 7.42}, "dipole_e_Å": -0.23}, {"state": "the path's start", "is": "a minimum", "energy_eV": -0.42, "lengths_Å": {"Si74–F104": 4.62, "O78–P103": 3.52, "F104–P103": 1.57, "Si74–O78": 1.59}}, {"state": "the saddle", "is": "a saddle", "energy_eV": 0.7, "lengths_Å": {"Si74–F104": 1.8, "O78–P103": 1.76, "F104–P103": 1.82, "Si74–O78": 1.89}, "angles_deg": {"P103–F104–Si74": 105, "O78–Si74–F104": 73, "F104–P103–O78": 76, "Si74–O78–P103": 104}, "bonded_neighbours_Å": {"Si74": "F101 1.59, F100 1.59, F104 1.80, O77 1.60, O78 1.89", "O78": "Si71 1.71, Si74 1.89, P103 1.76", "P103": "F106 1.55, F107 1.56, F108 1.58, F105 1.59, F104 1.82, O78 1.76", "F104": "Si74 1.80, P103 1.82"}, "bader_charges_e": {"Si74": 3.28, "O78": -1.58, "P103": 3.85, "F104": -0.82, "sum over the atoms from the gas": -0.12}, "gap_eV": {"r²SCAN+rVV10": 6.26, "HSE06-D3(BJ)": 7.37}, "dipole_e_Å": -0.42}, {"state": "the path's end", "is": "a minimum", "energy_eV": -0.63, "lengths_Å": {"Si74–F104": 1.57, "O78–P103": 1.56, "F104–P103": 4.93, "Si74–O78": 4.66}, "bonded_neighbours_Å": {"Si74": "F100 1.57, F104 1.57, F101 1.57, O77 1.61", "O78": "P103 1.56, Si71 1.68", "P103": "F107 1.54, F106 1.55, F105 1.59, F108 1.63, O78 1.56", "F104": "Si74 1.57"}, "bader_charges_e": {"Si74": 3.28, "O78": -1.55, "P103": 3.86, "F104": -0.83, "sum over the atoms from the gas": -0.13}, "gap_eV": {"r²SCAN+rVV10": 6.42, "HSE06-D3(BJ)": 7.56}, "dipole_e_Å": -0.43}]}, "structures": {"about": "Positions in Å of the reacting groups and the atoms that hold them, with the vacuum along +z. The minima and saddles are r²SCAN+rVV10's. The slab is periodic in its plane, so two bonded atoms may be printed a cell apart.", "the path's start": "Si71 10.74 0.35 14.54; Si74 8.06 0.64 16.13; O77 6.91 0.35 15.05; O78 9.53 0.27 15.62; F100 7.79 -0.18 17.45; F101 7.98 2.16 16.52; P103 10.71 -2.27 17.75; F104 9.60 -2.89 18.68; F105 9.88 -2.61 16.50; F106 11.75 -3.27 18.28; F107 11.84 -1.62 16.82; F108 10.55 -0.91 18.46", "the saddle": "Si71 10.86 0.26 14.50; Si74 8.06 0.75 16.19; O77 7.20 0.15 14.98; O78 9.74 -0.01 15.76; F100 7.02 1.30 17.27; F101 8.73 2.15 15.86; P103 10.08 -1.07 17.13; F104 8.33 -0.60 17.35; F105 9.56 -2.29 16.26; F106 10.00 -1.92 18.43; F107 11.57 -1.33 16.76; F108 10.41 0.24 17.96", "the path's end": "Si71 10.86 0.36 14.50; Si74 5.25 1.86 15.34; O77 6.36 0.79 14.90; O78 9.63 0.28 15.64; F100 4.24 2.19 14.19; F101 5.91 3.19 15.87; P103 9.33 1.14 16.91; F104 4.41 1.31 16.54; F105 8.27 0.07 17.43; F106 8.22 2.22 16.94; F107 10.17 0.95 18.19; F108 10.37 2.30 16.44"}, "run_times": ["search for the lowest product with the learned potential PET-MAD and D3(BJ), 2 runs (102 to 108 atoms): 700 to 803 s each on 16 vCPUs (AMD EPYC).", "relaxations with the learned potential PET-MAD and D3(BJ) (102 atoms): 377 s on 8 vCPUs (AMD EPYC).", "search for the step's paths with the learned potential PET-MAD and D3(BJ) (108 atoms): 6,512 s on 16 vCPUs (AMD EPYC).", "starts for a second search with the learned potential PET-MAD and D3(BJ) (108 atoms): 469 s on 8 vCPUs (Intel Xeon).", "searches for saddles and their ends with a learned potential, and not DFT (108 atoms): 62 s on one shared H100.", "single points on a second search's paths with the learned potential PET-MAD and D3(BJ) (108 atoms): 101 s on 4 vCPUs (AMD EPYC).", "first guesses at the step's saddles with the learned potential PET-MAD and D3(BJ) (108 atoms): 248 s on 16 vCPUs (Intel Xeon).", "relaxations with a learned potential, and not DFT (108 atoms): 77 s on one shared H100.", "checks of the proposed structures with the learned potential PET-MAD and D3(BJ) (108 atoms): 43 s on 8 vCPUs (AMD EPYC).", "single points of a molecule or a capped cluster in HSE06-D3(BJ), ωB97M-V, r²SCAN+rVV10, in a triple-zeta basis, in PySCF, 2 runs (6 to 10 atoms): 47 to 55 s each on 8 vCPUs (AMD EPYC).", "single points of a molecule or a capped cluster in HSE06-D3(BJ), ωB97M-V, r²SCAN+rVV10, in a triple-zeta basis, in PySCF, 3 runs (16 atoms): 107 to 138 s each on 16 vCPUs (AMD EPYC)."]}